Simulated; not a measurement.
{"formula": "Fe7Zn", "space_group": "I4/mmm", "property": "magnetic ground state among collinear orders", "method": {"name": "r²SCAN", "program": "dft", "known_error": "On metals of V to Ni other than oxides and halides in our tests, it told rightly whether a magnet has a net moment or is an antiferromagnet in 82 of 96, made strong magnets' net moments 14% too large on average, and gave moments to 13 of 22 that have no magnetic order."}, "notes": ["The moments are spins alone, and a site's is that within a sphere whose radius is about 0.4 of its atom's shortest bond.", "A label such as Fe1 counts that element's sites, in the structure's order.", "Moments that are too large can reverse the polarisation's sign, as they do in iron.", "r²SCAN puts the magnetic metals Cr, Fe and Co too low in energy beside many of their compounds, so one that has been made can seem unstable, most of all where that element is among its competing phases.", "In our tests r²SCAN made most magnetic metals' net moments too large, a few by over half. A weak moment can be several times too large, and even a large one may not be real."], "caution": "Some of these results are doubtful; see the notes after them.", "structure": {"cell": {"a": 4.057, "c": 11.557}, "sites": [["Fe", "2a", 0, 0, 0], ["Fe", "4e", 0, 0, 0.2491], ["Fe", "8g", 0, 0.5, 0.1269], ["Zn", "2b", 0, 0, 0.5]], "relaxed_in": "r²SCAN", "starting_structure": "a calculated one from the Alexandria database"}, "values": {"magnetic_order": "ferromagnetic", "kind_of_order_is_decided_in_this_method": true, "net_moment_μB_per_formula_unit": 18.17, "magnetisation_T": 2.23, "site_moments_μB": {"Fe1": 2.61, "Fe2": 2.78, "Fe3": 2.78, "Zn": -0.09}, "spin_polarisation_at_fermi_level_percent": -59, "list_of_orders": [{"order": "parallel spins", "energy_meV_per_magnetic_atom": 0}, {"order": "spins opposed in none of the Fe2–Fe3 pairs at 2.48 Å, half of the Fe1–Fe3 pairs at 2.50 Å and half of the Fe1–Fe2 pairs at 2.88 Å", "energy_meV_per_magnetic_atom": 85}, {"order": "spins opposed in 1/4 of the Fe2–Fe3 pairs at 2.48 Å, 1/4 of the Fe1–Fe3 pairs at 2.50 Å and none of the Fe1–Fe2 pairs at 2.88 Å", "energy_meV_per_magnetic_atom": 153}, {"order": "spins opposed in all of the Fe2–Fe3 pairs at 2.48 Å, none of the Fe1–Fe3 pairs at 2.50 Å and all of the Fe1–Fe2 pairs at 2.88 Å", "energy_meV_per_magnetic_atom": 409}]}, "ground_state": {"method": "r²SCAN", "program": "dft", "energy_above_hull_meV_per_atom": 18}, "notes_on_the_results": {"notes": ["By their coarse meshes of k-points, the list's energies can be several meV off.", "The polarisation is averaged over about 0.1 eV, and is negative since it favours the minority spin.", "This is the lowest state found from 23 collinear starts. The list's distances and energies, per Fe, are from rougher runs with fewer k-points, on the structure relaxed from parallel spins. With the two compared states relaxed and with the full k-points, the best other state lies 79 meV per Fe higher. The list leaves out further states, from +179 up."]}}